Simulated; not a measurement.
{"formula": "Hf2PdCu", "space_group": "P4/mmm", "property": "plasma frequency and Fermi velocity", "method": {"name": "r²SCAN", "program": "The DFT code and BoltzTraP2 26.3.1", "known_error": "In our tests on 28 metals, its plasma frequencies missed the measured ones by 13% in the median and were mostly too high, most of all in the magnets Fe and FeSn, at 1.7 and 2.6 times the measured."}, "notes": ["BoltzTraP2 interpolated the bands from 660 irreducible k-points. The sums over the Fermi surface are at 300 K, without spin–orbit coupling. The plasma frequency is Drude's, unscreened. All electrons are taken to have one mean free path λ, which isn't calculated. Correlations that make electrons heavier are left out."], "values": {"plasma_frequency_eV": 4.5, "rms_fermi_velocity_1e5_m_per_s": 3.77, "resistivity_times_mean_free_path_1e-16_ohm_m2": 10.1, "lowest_plasma_frequency_eV": 4.46, "highest_plasma_frequency_eV": 4.52, "resistivity_times_mean_free_path_along_best_axis_1e-16_ohm_m2": 10.0, "resistivity_times_mean_free_path_along_worst_axis_1e-16_ohm_m2": 10.1}, "structure": {"cell": {"a": 3.275, "c": 6.478}, "sites": [["Hf", "2g", 0, 0, 0.2576], ["Pd", "1c", 0.5, 0.5, 0], ["Cu", "1d", 0.5, 0.5, 0.5]], "relaxed_in": "r²SCAN", "starting_structure": "a calculated one from the Alexandria database"}, "ground_state": {"method": "r²SCAN", "program": "dft", "energy_above_hull_meV_per_atom": 86, "magnetic_order": "none"}, "notes_on_the_results": {"notes": ["The plasma frequency is 4.52 eV in the ab plane and 4.46 along c, with a root mean square of 4.50. On their own k-mesh, these sums have 0.95 states per eV and atom at the Fermi level.", "The resistivity times λ is 10.1 × 10⁻¹⁶ Ω m² in the ab plane and 10.0 along c, with a harmonic mean of 10.1."]}, "run_times": {"this_property": ["r²SCAN single point with band energies, 5 runs (4 atoms, 600 k-points): from 10 s (bands at 108 k-points) to 17 s (bands at 660 k-points) on 4 vCPUs (AMD EPYC), summing to 64 s.", "BoltzTraP2, band interpolation and Boltzmann transport, 3 runs (4 atoms, 4 bands): from 4 s (108 irreducible k-points) to 8 s (660 irreducible k-points) on 4 vCPUs (AMD EPYC), summing to 17 s.", "Together these used 5.4 vCPU-minutes."]}}